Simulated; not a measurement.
{"formula": "Ba8SrPd4", "space_group": "C2/m", "property": "relaxed structure and formation energy", "method": {"name": "r²SCAN", "program": "dft", "known_error": "On alloys and other crystals with few anions or none in our tests, it missed measured formation enthalpies by 0.05 eV per atom and volumes by 1.5% on average. Its competing phases and elements may have used any of our builds. Put on one zero, their energies agreed within 0.13 meV per atom in nine of ten, but about one magnetic run in fifty ended in another state."}, "notes": ["A learned potential took the relaxation's first steps, and DFT finished it. No distortion of lower symmetry was looked for, except any that an order of spins or orbitals brings, so the crystal may be unstable against one.", "The hull is built from a list of measured and predicted phases of these elements, in the same method. Most of those were relaxed by a learned potential and then loosely by DFT, which in a few left the potential's cell as it was.", "In our tests the cohesive energies of 22 transition metals missed by 0.4 eV per atom on average, and a compound carries its elements' errors in proportion.", "The states at the Fermi level are averaged over about 0.1 eV.", "A label such as Ba1 counts that element's sites, in the structure's order.", "The formation energy is relative to bcc Ba, fcc Sr (ferromagnetic in r²SCAN, unlike the real metal; the moments lower that metal by about 8 meV per Sr atom) and fcc Pd (ferromagnetic in r²SCAN, unlike the real metal; the moments lower that metal by about 10 meV per Pd atom).", "Our list of phases has no other structure of this formula, so none was compared."], "caution": "Some of these results are doubtful; see the notes after them.", "structure": {"cell": {"a": 22.675, "b": 4.626, "c": 15.524, "beta": 131.75}, "sites": [["Ba", "4i", 0.0402, 0, 0.7361], ["Ba", "4i", 0.2933, 0, 0.9325], ["Ba", "4i", 0.3366, 0, 0.6563], ["Ba", "4i", 0.3606, 0, 0.4014], ["Sr", "2a", 0, 0, 0], ["Pd", "4i", 0.1478, 0, 0.4678], ["Pd", "4i", 0.335, 0, 0.1735]], "relaxed_in": "r²SCAN", "before_relaxation": {"source": "a calculated one from the Alexandria database", "space_group": "C2/m", "cell": {"a": 22.645, "b": 4.65, "c": 15.464, "beta": 131.03}, "sites": [["Ba", "4i", 0.0401, 0, 0.7413], ["Ba", "4i", 0.2927, 0, 0.9289], ["Ba", "4i", 0.3349, 0, 0.658], ["Ba", "4i", 0.3655, 0, 0.4059], ["Sr", "2a", 0, 0, 0], ["Pd", "4i", 0.1469, 0, 0.4654], ["Pd", "4i", 0.3352, 0, 0.1722]]}}, "values": {"formation_energy_eV_per_atom": -0.404, "energy_above_hull_meV_per_atom": 22, "cohesive_energy_eV_per_atom": 3.06, "band_gap_eV": 0.0, "states_at_fermi_level_per_eV_per_atom": 0.55, "unenhanced_sommerfeld_coefficient_mJ_per_K2_per_mol_of_atoms": 1.29, "density_g_per_cm3": 4.41, "volume_Å3_per_atom": 46.72, "magnetic_order": "ferromagnetic", "kind_of_order_is_decided_in_this_method": false, "net_moment_μB_per_formula_unit": 0.51, "dimensions_of_bonding": 3, "is_polar": false, "nearest_neighbours_Å": {"Ba–Pd": 3.17, "Ba–Sr": 4.61}, "neighbours": {"Ba1": "3 Pd (2 at 3.17 and 1 at 3.20 Å), 11 Ba at 4.35 to 4.63 Å and 1 Sr at 4.75 Å", "Ba2 and Ba3": "3 Pd at 3.18 to 3.20 Å, 9 Ba at 4.34 to 4.63 Å and 2 Sr at 4.61 to 4.68 Å", "Ba4": "3 Pd (2 at 3.17 and 1 at 3.18 Å)", "Sr": "10 Ba (4 at 4.61, 4 at 4.68 and 2 at 4.75 Å) and 2 Sr at 4.63 Å [cuboctahedron]", "Pd1 and Pd2": "6 Ba at 3.17 to 3.20 Å [octahedron, angles 86 to 94°]"}, "lowest_mixture_of_other_formulas": [{"formula": "Ba2Pd", "space_group": "R3m", "share_of_atoms": 0.692, "formation_energy_eV_per_atom": -0.452, "structure_is_from": "OQMD"}, {"formula": "Ba2SrPd", "space_group": "Immm", "share_of_atoms": 0.308, "formation_energy_eV_per_atom": -0.367, "structure_is_from": "Alexandria"}], "energy_above_that_mixture_meV_per_atom": 22}, "notes_on_the_results": {"notes": ["The magnetic order is undecided, since no order with opposed spins was tried. DFT often gives a metal weak moments that the real one lacks, so this one's may not be real."]}, "run_times": {"relaxation_and_ground_state": ["The learned potential PET-MAD, first guess at the structure, which DFT may not use (13 atoms): 10 s on 4 vCPUs (Intel Xeon).", "r²SCAN single point (13 atoms, 20 k-points, spin-polarised): 70 s on 4 vCPUs (AMD EPYC).", "r²SCAN single point, 3 runs (13 atoms, 81 k-points, light settings): from 9 s to 36 s (spin-polarised) on 16 vCPUs (AMD EPYC), summing to 75 s.", "r²SCAN relaxation, 3 runs (13 atoms): from 23 s (180 k-points, 2 steps) to 2.1 min (180 k-points, spin-polarised, 2 steps) on 16 vCPUs (AMD EPYC), summing to 3.6 min.", "r²SCAN single point with band energies (13 atoms, 180 k-points, bands at 138 k-points, spin-polarised): 2.6 min on 16 vCPUs (AMD EPYC).", "Together these used 2.1 vCPU-hours."]}}